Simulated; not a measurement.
{"formula": "YMn2AsN", "space_group": "Cmcm", "property": "orbital make-up of the electronic states", "method": {"name": "r²SCAN, with Löwdin's projections of the states", "program": "our DFT code", "known_error": "In our tests on 61 crystals, our DFT code and VASP agreed within 0.05 eV on a centre and 1 point on a share nine times in ten, but another choice of orbitals often changes a share by 10 to 60% of itself, and typically moves a centre by 0.1 eV, or by 0.3 for an early metal's d and 0.7 for a metal's p."}, "notes": ["Our DFT code projects the states on free atoms' orbitals, made orthogonal by Löwdin's method, and our own script averages over energy, so counts and shares are approximate.", "A shell's centre is the mean energy of the middle 80% of its filled states, over all its element's atoms, and its marks are the means around their 10% and 90% points. Its count includes its share of the bonds, so a formally empty shell has one too.", "What a shell has below the lowest energy that is counted, as in the 2s bands of N, O and F, is left out, so its count can be short.", "Energies are from the Fermi level, and states are counted down to −12 eV, or −17 for As 4s. A shell may have gaps between its marks, so its centre is a mean and needn't be a level. Weight in a distant band can pull a mark far out, and the centre too.", "Densities of states are of both spins, and are converged to about 5%, except beside narrow peaks and in dips. Those at the Fermi level are averaged over about 0.1 eV, so beside a steep edge they take in its tail.", "The rest of the states lies in shells that aren't named, such as most elements' outer s, or in no orbital, as between the atoms. Most metals' empty p shells aren't projected on, so their neighbours' counts and shares take in part of that weight.", "The d shell of Y is wide enough to take in part of the neighbours' states, so its weight in the filled states and at the Fermi level can be too high.", "The remaining notes are on the crystal's structure and ground state.", "r²SCAN can give a metal moments that are too large, or that the real one lacks, and can choose the wrong order."], "structure": {"cell": {"a": 3.624, "b": 11.497, "c": 7.22}, "sites": [["Y", "4c", 0, 0.4644, 0.25], ["Mn", "8f", 0, 0.1601, 0.0544], ["As", "4c", 0, 0.7415, 0.25], ["N", "4a", 0, 0, 0]], "relaxed_in": "r²SCAN", "starting_structure": "a calculated one, made by putting other elements into a structure from the Materials Project or the Crystallography Open Database and relaxing it with the learned potential PET-OMat"}, "values": {"filled_shells": {"Y 4d": {"electrons_per_atom": 1.8, "centre_eV": -3.14, "lower_mark_eV": -5.8, "upper_mark_eV": -0.7}, "Mn 3d": {"electrons_per_atom": 5.6, "centre_eV": -2.87, "lower_mark_eV": -5.2, "upper_mark_eV": -0.9}, "As 4s": {"electrons_per_atom": 1.6, "centre_eV": -12.32, "lower_mark_eV": -12.9, "upper_mark_eV": -9.3}, "As 4p": {"electrons_per_atom": 4.1, "centre_eV": -4.38, "lower_mark_eV": -6.3, "upper_mark_eV": -1.3}, "N 2p": {"electrons_per_atom": 4.3, "centre_eV": -4.56, "lower_mark_eV": -5.9, "upper_mark_eV": -1.9}}, "states_at_the_fermi_level_per_eV_per_atom": 0.4, "mean_states_per_eV_per_atom_in_ranges_from_the_fermi_level": {"−1.5 to 0 eV": 0.51, "−0.3 to 0 eV": 0.4, "0 to 0.3 eV": 0.25, "0 to 1.5 eV": 0.42}, "shares_at_the_fermi_level_percent": {"Mn 3d": 62, "Y 4d": 17, "As 4p": 7, "N 2p": 3, "As 4s": 1, "the rest": 10}, "states_at_the_fermi_level_per_eV_per_atom_of_its_element": {"Y 4d": 0.34, "Mn 3d": 0.63, "As 4s": 0.012, "As 4p": 0.14, "N 2p": 0.07}}, "ground_state": {"method": "r²SCAN", "program": "our DFT code", "energy_above_hull_meV_per_atom": 41, "magnetic_order": "antiferromagnetic"}, "notes_on_the_results": {"notes": ["Within 1.5 eV of the Fermi level the density of states, per eV and atom and averaged over about 0.1 eV, is highest (0.88) at −1.25 eV. It stays above half of that from −2.58 to −0.83 eV, which reaches beyond those 1.5 eV. Within 1.5 eV of the Fermi level it is lowest (0.13) at −0.60 eV."]}, "run_times": {"this_property": ["Our DFT code, r²SCAN single point with density of states (20 atoms, 150 k-points, 972-point k-mesh for the density of states, spin-polarised): 1.9 min on 16 vCPUs (AMD EPYC)."]}}